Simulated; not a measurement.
{"formula": "InAlO3", "space_group": "P6_3/mmc", "property": "point defect", "of": {"defect": "In on Al's site"}, "method": {"name": "DD-RSH-CAM supercell at one k-point, with the atoms held where r²SCAN left them after a search in PBEsol, and corrected for its size", "program": "VASP 6.6.1, with our DFT code for the band gap and the permittivities, and pydefect 0.10.1 for the correction", "known_error": "This sort of defect wasn't checked systematically, but donors' levels deeper than 0.1 eV were 0.4 eV from measured ones on average, and anion vacancies' 0.2 eV."}, "notes": ["Charges from +2 to −2 were calculated, in a supercell of 90 atoms whose images lie 9.8 Å apart. There, at one mean-value k-point, away from Γ, VASP relaxed 17 defect structures with PBEsol, and then, with r²SCAN, the best at each charge that the defect held. A relaxation stops, often at its first step in the second functional, once it is predicted to gain under 4 meV more in the first or 8 meV in the second, and that gain is counted. One that runs out of steps may have up to 50 meV left. The size correction (after Kumagai and Oba) uses a static permittivity of 8.9 to 11.7 by axis.", "An electron that might trap itself beside it wasn't sought. Only the nearest neighbours are listed, so longer bonds may be left out.", "In our tests on nine oxides of Zn, Cd or main-group metals, DD-RSH-CAM's gap was always wider than the measured one, by 0.7 eV on average. So this gap may be too wide, and levels may lie nearer one edge or both than is given.", "The remaining notes are on the crystal's structure and ground state.", "The gap in r²SCAN is typically 20 to 30% too narrow, by our tests."], "caution": "Some of these results are doubtful; see the notes after them.", "values": {"host_band_gap_eV": 5.55, "stable_charges": null, "transition_levels": [{"charges": "+1/0", "above_valence_band_eV": null, "below_conduction_band_eV": null}]}, "structure": {"cell": {"a": 3.251, "c": 11.871}, "sites": [["In", "2a", 0, 0, 0], ["Al", "2c", "1/3", "2/3", 0.25], ["O", "2b", 0, 0, 0.25], ["O", "4f", "1/3", "2/3", 0.0917]], "relaxed_in": "r²SCAN", "starting_structure": "a calculated one from the Materials Project"}, "ground_state": {"method": "r²SCAN", "program": "our DFT code", "energy_above_hull_meV_per_atom": 32, "magnetic_order": "none"}, "notes_on_the_results": {"notes": ["VASP then ran DD-RSH-CAM on three of the defect's structures and on the perfect cell, with the atoms held. Those are the states that were stable in r²SCAN or might become so, and the hybrid hasn't tested any other charge. The valence-band top is the perfect cell's highest level, moved by r²SCAN's step from its k-point to the true top, and the gap of 5.5 eV is DD-RSH-CAM's by our DFT code. DD-RSH-CAM's share of exact exchange falls from 100% at short range to 28% at long range, which is the inverse of the crystal's electronic permittivity, and is half way between at 0.3 Å.", "The study in r²SCAN has these doubts. A hole traps itself beside it by 0.60 eV, and in the perfect crystal by 0.68 eV, so the defect hardly binds it, and the energy and levels at a charge of +1 aren't counted. The hybrid ran only on its structures, so a level beside a charge of +1 isn't settled here either.", "As the Fermi level rises through the gap, the defect's charge seems to go from +1 to 0. (+1/0) isn't settled, and came out 1.27 eV above the valence-band top and 4.27 eV below the conduction-band bottom. No negative state was found to be stable in the gap.", "Counting from the valence-band top, the study from r²SCAN's energies, in HSE06's gap of 4.1 eV, has (+1/0) at 0.60 eV. That puts (+1/0) 3.46 eV below HSE06's conduction-band bottom. That study's energy at a charge of +1 isn't plain r²SCAN's, whose self-interaction tends to spread a carrier. The trapped hole's energy is taken from its orbital, as calculated in the same structure without that carrier. Not all of that study's levels are settled.", "At a charge of 0, it has 5 O at 2.04 to 2.09 Å, where Al had 5 O at 1.88 Å. At a charge of +1, with one unpaired electron and 72% of the atoms' spin on one O, it has 5 O at 2.04 to 2.21 Å, where Al had 5 O at 1.88 Å.", "At a charge of +2, DD-RSH-CAM leaves a force of 1.8 eV/Å, net of any in the perfect cell, on an atom of a localised state that misses being stable by 0.47 eV, so that state might gain up to some tenths of an eV by relaxing. With self-interaction taken out, the study in r²SCAN traps a hole 0.60 eV from the valence-band top, at a charge of +1. Methods can differ by half an eV or more on such a carrier, even on one structure.", "The remaining notes are on the crystal's structure and ground state.", "An estimate puts this formula's other structure higher. It rests on a stored DFT result in our DFT code's r²SCAN+rVV10, shifted by a fit to the scale of our DFT code's r²SCAN. Only the shift depends on a structure that a learned potential relaxed."]}, "run_times": {"this_property": ["Our DFT code, r²SCAN DFPT permittivity and Born charges with their ground state (10 atoms, 98 k-points, further k-points of its own for the field's response): 10 s on 4 vCPUs (AMD EPYC 9R45).", "Our DFT code, RPA@r²SCAN dielectric matrix at one q-point with its ground state (10 atoms, 9 k-points, 975 empty bands, 150 eV screening cutoff): 5 s on 16 vCPUs (AMD EPYC).", "Our DFT code, DD-RSH-CAM single point (10 atoms, 72 k-points): 9 s on 16 vCPUs (Intel Xeon).", "Our DFT code, DD-RSH-CAM's screened stand-in single point with band energies (10 atoms, 72 k-points, bands at 1 k-point): 36 s on 16 vCPUs (AMD EPYC).", "Our DFT code, r²SCAN single point (10 atoms, 98 k-points): 3 s on 4 vCPUs (AMD EPYC 9R45).", "Our DFT code, HSE06 single point with band energies (10 atoms, 72 k-points, bands at 1 k-point): 7 s on 16 vCPUs (AMD EPYC).", "Our DFT code, r²SCAN single point with band energies (10 atoms, 243 k-points, bands at 4 k-points): 6 s on 4 vCPUs (AMD EPYC 7R13).", "Our DFT code, r²SCAN DFPT Γ-point phonons, permittivity and Born charges with their ground state (10 atoms, 98 k-points, further k-points of its own for the field's response): 20 s on 4 vCPUs (AMD EPYC 9R45).", "pydefect, finite-size charge corrections, 20 runs: 2 to 7 s each on 4 vCPUs, summing to 57 s.", "Its runs, timed or not, include those on the perfect crystal, and the semilocal search for the defect's structures."]}}